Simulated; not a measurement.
{"formula": "GaP", "space_group": "P6_3mc", "property": "lattice thermal conductivity", "of": {"temperature_K": 300}, "method": {"name": "the phonons' Boltzmann equation with three-phonon, four-phonon and isotope scattering, and wave-like tunnelling between branches, on forces from r²SCAN", "program": "The DFT code, phono3py 4.13 and FourPhonon 1.3, with our own scripts for the force constants", "known_error": "In our test of r²SCAN near 300 K on 44 crystals that are bonded in three dimensions, it lay typically 13% above single crystals' measured values and 50% above polycrystals', and one in ten was off by a factor of 2."}, "notes": ["The conductivity is a mean over directions, for the perfect lattice as it is at 0 K, whether or not that survives to this temperature.", "The force constants were fitted to the forces in 108 randomly displaced supercells, with Born charges found by perturbation theory with r²SCAN.", "The strongest bonds set the cubic forces' share, which says little of a loosely held atom.", "The carriers' medians are weighted by the heat that each mode carries, and that of the free path needn't be the product of the other two. These medians follow whichever modes still carry the heat, so more scattering can raise them.", "Branches are counted from the lowest at each wavevector.", "The phonons' mesh has 3,971 wavevectors, and a listed mode's share of the heat is that of all its equivalent wavevectors together. The modes nearest Γ also stand for the longer waves that the mesh misses, so their shares, and those of the lowest frequencies, depend on the mesh. The four-phonon rates are sampled at random, so the lifetime and share of a mode that is scattered mostly that way can be far off.", "The grains' walls are taken to scatter every phonon. The values by axis within one grain have the bulk crystal's tunnelling.", "Wavevectors q are in the reciprocal axes of the conventional cell.", "The remaining notes are on the crystal's structure and ground state.", "The gap in r²SCAN is typically 20 to 30% too narrow, by our tests."], "structure": {"cell": {"a": 3.844, "c": 6.334}, "sites": [["Ga", "2b", "1/3", "2/3", 0], ["P", "2b", "1/3", "2/3", 0.3739]], "relaxed_in": "r²SCAN", "starting_structure": "a calculated one from the Open Quantum Materials Database"}, "values": {"conductivity_W_per_m_K": 110, "conductivity_by_axis_W_per_m_K": {"a": 110, "b": 110, "c": 100}, "isotopically_pure_conductivity_W_per_m_K": 120, "conductivity_in_100_nm_grains_W_per_m_K": 21, "conductivity_by_axis_within_one_100_nm_grain_W_per_m_K": {"a": 22, "b": 22, "c": 20}, "frequency_below_which_heat_is_carried_in_100_nm_grains_cm-1": {"50%": 100, "90%": 180}, "percent_of_heat_by_the_lowest_three_branches_in_100_nm_grains": 64, "lattice_thermal_diffusivity_mm2_per_s": 61, "isochoric_heat_capacity_MJ_per_m3_K": 1.78, "heat_carriers": {"median_free_path_nm": 1100, "median_speed_km_per_s": 3.2, "median_lifetime_ps": 320, "percent_of_heat_capacity_that_carries_half_the_heat": 1.2}, "frequency_below_which_heat_is_carried_cm-1": {"50%": 66, "90%": 113}, "percent_of_heat_by_frequency_cm-1": {"0 to 20": 5, "20 to 40": 10, "40 to 60": 22, "60 to 80": 31, "80 to 100": 15, "100 to 120": 9, "120 to 140": 2, "140 to 160": 2, "over 160": 4}, "percent_of_heat_by_branch": {"1": 31, "2": 28, "3": 27, "4": 5, "5": 8, "6": 1, "7 to 12": 0}, "modes_that_carry_the_most_heat": [{"branch": 3, "at": "q = (1/19, 0, 1/11)", "equivalent_wavevectors": 12, "frequency_cm-1": 44, "speed_km_per_s": 6.0, "lifetime_ps": 600, "percent_of_heat": 4.8}, {"branch": 3, "at": "q = (1/19, 1/19, 1/11)", "equivalent_wavevectors": 12, "frequency_cm-1": 63, "speed_km_per_s": 5.8, "lifetime_ps": 630, "percent_of_heat": 3.8}, {"branch": 3, "at": "q = (1/19, 0, 2/11)", "equivalent_wavevectors": 12, "frequency_cm-1": 70, "speed_km_per_s": 6.2, "lifetime_ps": 360, "percent_of_heat": 2.4}, {"branch": 3, "at": "q = (1/19, 0, 0)", "equivalent_wavevectors": 6, "frequency_cm-1": 34, "speed_km_per_s": 6.3, "lifetime_ps": 440, "percent_of_heat": 2.3}, {"branch": 1, "at": "q = (1/19, 0, 1/11)", "equivalent_wavevectors": 12, "frequency_cm-1": 25, "speed_km_per_s": 3.4, "lifetime_ps": 800, "percent_of_heat": 2.1}, {"branch": 3, "at": "q = (1/19, 1/19, 0)", "equivalent_wavevectors": 6, "frequency_cm-1": 57, "speed_km_per_s": 5.8, "lifetime_ps": 640, "percent_of_heat": 2.1}, {"branch": 3, "at": "q = (2/19, 0, 1/11)", "equivalent_wavevectors": 12, "frequency_cm-1": 71, "speed_km_per_s": 5.9, "lifetime_ps": 330, "percent_of_heat": 2.0}, {"branch": 1, "at": "q = (1/19, 0, 0)", "equivalent_wavevectors": 6, "frequency_cm-1": 18, "speed_km_per_s": 3.4, "lifetime_ps": 1400, "percent_of_heat": 2.0}], "heat_capacity_weighted_anharmonic_linewidth_percent_of_frequency": 0.58, "cubic_forces_at_classical_thermal_displacements_percent_of_harmonic": 15, "four_phonon_percent_of_heat_carrying_phonons_scattering": 19, "tunnelling_percent_of_conductivity": 0}, "measured": ["Measured on GaP (F-43m): thermal conductivity 100 W/(m K) (300 K).", "Measured on GaP (zincblende, F-43m): thermal conductivity 0.8 W/(cm K) (300 K).", "Measured on GaP (F-43m): thermal conductivity 110 W/(m K) (300 K).", "Measured on GaP (zincblende, F-43m): thermal conductivity 77 W/(m K) (298 K)."], "ground_state": {"method": "r²SCAN", "program": "dft", "energy_above_hull_meV_per_atom": 10, "magnetic_order": "none"}, "notes_on_the_results": {"notes": ["The conductivity would be 27% higher without four-phonon scattering, and 3% lower in the relaxation-time approximation.", "Our own correction for the longest sound waves, which phono3py's mesh samples poorly, gives 8% of the conductivity.", "By the fitted force constants, the lowest optical mode at Γ is 81 cm⁻¹, moving the atoms mostly perpendicular to c, with 74% of its kinetic energy on Ga and 26% on P; and the lowest mode of the waves that double the cell, at A, is 68 cm⁻¹, moving the atoms mostly perpendicular to c, with 72% of its kinetic energy on Ga and 28% on P.", "A separate calculation of its harmonic spectrum, by frozen waves, found no imaginary mode at its own wavevectors.", "The remaining notes are on the crystal's structure and ground state.", "The crystal lies 10 meV per atom above another structure of this formula, a measured one (COD 9008846) in space group F-43m."]}, "run_times": {"this_property": ["Drawing of randomly displaced supercells: 1 s on 4 vCPUs (Intel Xeon).", "r²SCAN single point, 97 runs: from 6 s (16 atoms, 3×3×3 k-mesh) to 49 s (32 atoms, 12 k-points) on 4 vCPUs, summing to 28 min.", "r²SCAN single point, 15 runs: from 5 s (28 atoms, 15 k-points) to 15 s (32 atoms, 18 k-points) on 16 vCPUs, summing to 2.2 min.", "r²SCAN DFPT permittivity and Born charges with their ground state (4 atoms, 245 k-points, 600-point k-mesh for the density and further k-points of its own for the field's response): 7 s on 16 vCPUs (AMD EPYC).", "phono3py and FourPhonon, phonon Boltzmann transport with three-phonon scattering and randomly sampled four-phonon processes, after a fit of force constants to given forces (4 atoms, 3,971 three-phonon q-points): 4.2 min on 16 vCPUs (AMD EPYC).", "Together these used 3.6 vCPU-hours."]}}